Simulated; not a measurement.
{"formula": "Ho2Si4CN6", "space_group": "P2_1/c", "property": "point defect", "of": {"defect": "N vacancy", "site": ["N", "4e", 0.2561, 0.5348, 0.7769]}, "method": {"name": "HSE06 supercell at one k-point, with the atoms held where r²SCAN left them after a search in PBEsol, and corrected for its size", "program": "VASP 6.6.1, with our DFT code for the band gap and the permittivities, and pydefect 0.10.1 for the correction", "known_error": "Seven anion vacancies' levels were 0.5 eV from measured ones on average."}, "notes": ["The remaining notes are on the crystal's structure and ground state.", "Ho is calculated as trivalent, with its 4f electrons held in the core, so their moment and levels are left out. Its PAW file is pslibrary's, regenerated with an added f projector that was set by agreement with VASP.", "The gap in r²SCAN is usually too narrow, but the 4f levels that are left out, above all Pr's and Tb's, can really lie inside a wide gap, and make the real one narrower still."], "caution": "Some of these results are doubtful; see the notes after them.", "values": {"host_band_gap_eV": 4.42, "stable_charges": [3, 1, -1], "further_charges_may_be_stable": true, "transition_levels": [{"charges": "+3/+1", "above_valence_band_eV": 1.03, "below_conduction_band_eV": 3.39}, {"charges": "+1/-1", "above_valence_band_eV": 3.5, "below_conduction_band_eV": 0.92}]}, "structure": {"cell": {"a": 5.901, "b": 9.9, "c": 11.839, "beta": 119.6}, "sites": [["Ho", "4e", 0.1552, 0.0877, 0.4175], ["Ho", "4e", 0.1707, 0.0669, 0.9057], ["Si", "4e", 0.1786, 0.2269, 0.6589], ["Si", "4e", 0.2974, 0.7046, 0.8234], ["Si", "4e", 0.3354, 0.7124, 0.5792], ["Si", "4e", 0.4957, 0.521, 0.2502], ["C", "4e", 0.475, 0.7089, 0.247], ["N", "4e", 0.0056, 0.2099, 0.0014], ["N", "4e", 0.021, 0.2388, 0.2466], ["N", "4e", 0.2023, 0.0532, 0.6362], ["N", "4e", 0.2561, 0.5348, 0.7769], ["N", "4e", 0.4409, 0.5445, 0.6009], ["N", "4e", 0.4598, 0.7126, 0.9902]], "relaxed_in": "r²SCAN", "starting_structure": "a calculated one from the Materials Project"}, "ground_state": {"method": "r²SCAN", "program": "our DFT code", "energy_above_hull_meV_per_atom": 0, "magnetic_order_without_4f_moments": "none"}, "notes_on_the_results": {"notes": ["Charges from +3 to −1 were calculated, in a supercell of 104 atoms whose images lie 11.5 Å apart. There, at one mean-value k-point, away from Γ, VASP relaxed 15 defect structures with PBEsol, and then, with r²SCAN, the best at each charge that the defect held. A relaxation stops, often at its first step in the second functional, once it is predicted to gain under 4 meV more in the first or 8 meV in the second, and that gain is counted. One that runs out of steps may have up to 50 meV left. The size correction (after Kumagai and Oba) uses a static permittivity of 14.0 to 18.9 by axis. Of three sites it is on the one that is lowest at a charge of +3, by 0.19 and 0.30 eV in PBEsol. Its other charges were started only there, and on another site its levels may differ. Of the six sites that N has, only three were calculated.", "VASP then ran HSE06 on five of the defect's structures and on the perfect cell, with the atoms held. Those are the states that were stable in r²SCAN or might become so, and the hybrid hasn't tested any other charge. The valence-band top is the perfect cell's highest level, moved by r²SCAN's step from its k-point to the true top, and the gap of 4.4 eV is HSE06's by our DFT code. The 4f electrons of Ho are held in the core, so any band edge, level or trapping that they would bring is left out.", "As the Fermi level rises through the gap, the defect's charge seems to go from +3 to +1, then −1. (+3/+1) lies 1.03 eV above the valence-band top and 3.39 eV below the conduction-band bottom. It takes more than one electron at once (negative U), and there the charge +2 lies 0.19 eV higher. (+1/−1) lies 3.50 eV above the valence-band top and 0.92 eV below the conduction-band bottom. It takes more than one electron at once, but there the charge 0 lies 0.04 eV higher, so near that a negative U isn't shown.", "Counting from the valence-band top, the study from r²SCAN's energies, in the same gap, has (+3/+1) at 1.07 eV; (+1/0) at 3.52 eV; (0/−1) at 3.54 eV.", "At a charge of +3, its 2 nearest Si (at first 1.74 Å away) move about 0.4 Å outwards. At a charge of +1, its 2 nearest Si (at first 1.74 Å away) move about 0.1 Å inwards. At a charge of −1, its 2 nearest Si (at first 1.74 Å away) move about 0.05 Å inwards.", "The study in r²SCAN has these doubts, which the hybrid hasn't tested. A separate search, for the crystal's doping limits, found this defect lower, with a formation energy at the valence-band top of 5.94 eV at a charge of −1, 9.95 eV at −2 and 14.46 eV at −3, though perhaps on another site. So a stable charge or a level may be missing or wrong here.", "HSE06 often makes so wide a gap too narrow, by a few tenths of an eV or, in the widest, by over 2 eV, so levels may lie further from one edge or both than is given, and one just inside the true gap may be missed."]}, "run_times": {"this_property": ["Our DFT code, r²SCAN single point (52 atoms, 16 k-points): 12 s on 16 vCPUs (Intel Xeon).", "Our DFT code, HSE06 single point with band energies (52 atoms, 8 k-points, bands at 2 k-points): 5.1 min on 16 vCPUs (Intel Xeon).", "Our DFT code, r²SCAN single point with band energies (52 atoms, 45 k-points, bands at 4 k-points): 22 s on 16 vCPUs (Intel Xeon).", "Our DFT code, r²SCAN DFPT Γ-point phonons, permittivity and Born charges with their ground state (52 atoms, 16 k-points, 72-point k-mesh for the field's response in a reduced basis): 91 min on 16 vCPUs (Intel Xeon).", "pydefect, finite-size charge corrections, 20 runs: 1 to 3 s each on 4 vCPUs (AMD EPYC), summing to 45 s.", "Its runs, timed or not, include those on the perfect crystal, and the semilocal search for the defect's structures."]}}